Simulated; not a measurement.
{"formula": "RuAl", "space_group": "Pm-3m", "property": "a first look at the mean thermal expansion and, from orthorhombic up, each axis's", "method": {"name": "quasi-harmonic phonons in a learned potential, starting from the crystal as relaxed in r²SCAN", "program": "the learned potential PET-OMat", "settings": {"potential": "PET-OMat"}, "run_in": "PET-OMat", "by_quantity": ["bulk modulus: PET-OMat, Reuss's bound at 300 K, on a structure that the potential relaxed and DFT didn't", "Grüneisen parameter, linear thermal expansion: PET-OMat, quasi-harmonic to first order, on a structure that the potential relaxed and DFT didn't, at 300 K", "heat capacity: PET-OMat, quasi-harmonic to first order, at constant pressure, on a structure that the potential relaxed and DFT didn't, at 300 K", "mean linear thermal expansion: PET-OMat, quasi-harmonic to first order, on a structure that the potential relaxed and DFT didn't"], "in_general": "The potential, not DFT, relaxes the crystal, whose phonons are calculated with it pulled and pushed. Grüneisen's relation gives the expansion, at the volume of 0 K. A potential's phonons can change erratically with strain. Which axis expands most is often wrong. The potential gives the forces and stresses. Our own scripts relax the crystal and take its compliance and force constants by finite differences, phonopy interpolates those, and the scripts sum over the modes.", "caveats": ["This first-order formula was chosen here over the full quasi-harmonic one because it matched measured expansions better, and this crystal may have been among those compared."]}, "notes": ["Thermal expansion, quasi-harmonic to first order, in the learned potential PET-OMat, which learned PBE. The potential itself relaxed the crystal, to 13.58 Å³ per atom, and every value here is for that structure, which DFT didn't relax. The phonons are on a dense mesh, with the crystal pulled and pushed a little. It leaves out electrons, spins, defects, melting and other changes of phase, and any anharmonicity beyond the modes' shift with strain."], "values": {"mean_linear_thermal_expansion_at_300_K_by_a_learned_potential_in_10⁻⁶/K": 9.5, "mean_linear_thermal_expansion_from_300_to_1000_K_by_a_learned_potential_in_10⁻⁶/K": 10.2, "mean_Grüneisen_parameter_at_300_K_by_a_learned_potential": 1.98, "thermal_pressure_coefficient_at_300_K_by_a_learned_potential_in_MPa/K": 5.43, "Reuss_bulk_modulus_at_300_K_by_a_learned_potential_in_GPa": "187.7 (and 195.0 at 0 K without vibrations)", "heat_capacity_at_constant_pressure_at_300_K_by_a_learned_potential_in_J/(K·mol_of_atoms)": 22.9, "thermal_expansion_along_a_at_300_K_by_a_learned_potential_in_10⁻⁶/K": 9.5, "thermal_expansion_along_b_at_300_K_by_a_learned_potential_in_10⁻⁶/K": 9.5, "thermal_expansion_along_c_at_300_K_by_a_learned_potential_in_10⁻⁶/K": 9.5}, "structure": {"cell": {"a": 2.982}, "sites": [["Ru", "1a", 0, 0, 0], ["Al", "1b", 0.5, 0.5, 0.5]], "relaxed_in": "r²SCAN", "starting_structure": "a measured one from the Crystallography Open Database"}, "notes_on_the_results": {"notes": ["At 300 K the mean linear coefficient is 9.5 × 10⁻⁶/K. The mean coefficient is 5.1 at 100 K, 8.4 at 200 K, 9.9 at 400 K, 10.1 at 500 K, 10.3 at 700 K, 10.4 at 1000 K and 10.4 at 1300 K, and averages 10.2 from 300 to 1000 K. The modes and the stiffness are kept as at 0 K, so a real crystal's coefficient usually rises further when hot.", "At 300 K the coefficient is the mean Grüneisen parameter, 1.98, times the heat capacity, 2.74 J/(K cm³), over three times the bulk modulus, 191.5 GPa by Reuss's bound, all at the volume that zero-point motion gives at 0 K. The first two multiply to the thermal pressure coefficient, by which the pressure rises at fixed volume: 5.43 MPa/K.", "The lower half of the modes, at 132 cm⁻¹ on average and with 89% of their kinetic energy on Ru, have a Grüneisen parameter of 1.98, and add 5.1 × 10⁻⁶/K to the mean coefficient. For the upper half (308 cm⁻¹, 89% on Al) those are 1.99 and 4.4.", "Zero-point motion changes the static crystal's volume by +0.50%, and warming to 300 K by a further +0.55%. That takes the bulk modulus from the static crystal's 195.0 GPa to 187.7. The heat capacity at 300 K is 22.5 J/(K·mol of atoms) at constant volume, and 22.9 at constant pressure."]}, "run_times": {"this_calculation": ["The learned potential PET-OMat, relaxation (2 atoms): 11 s on 4 vCPUs (Intel Xeon).", "The learned potential PET-OMat, relaxation, and quasi-harmonic phonons in supercells (2-atom unit cell): 21 s on 4 vCPUs (Intel Xeon).", "Together these used 2.1 vCPU-minutes."]}}